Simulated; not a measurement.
{"formula": "CaAu6Al", "space_group": "P4/mmm", "property": "orbital make-up of the electronic states", "method": {"name": "r²SCAN, with Löwdin's projections of the states", "program": "our DFT code", "known_error": "In our tests on 61 crystals, our DFT code and VASP agreed within 0.05 eV on a centre and 1 point on a share nine times in ten, but another choice of orbitals often changes a share by 10 to 60% of itself, and typically moves a centre by 0.1 eV, or by 0.3 for an early metal's d and 0.7 for a metal's p."}, "notes": ["Our DFT code projects the states on free atoms' orbitals, made orthogonal by Löwdin's method, and our own script averages over energy, so counts and shares are approximate.", "A shell's centre is the mean energy of the middle 80% of its filled states, over all its element's atoms, and its marks are the means around their 10% and 90% points. Its count includes its share of the bonds, so a formally empty shell has one too.", "Energies are from the Fermi level, and states are counted down to −12 eV, or −17 for Al 3p. A shell may have gaps between its marks, so its centre is a mean and needn't be a level. Weight in a distant band can pull a mark far out, and the centre too.", "Densities of states are of both spins, and are converged to about 5%, except beside narrow peaks and in dips. Those at the Fermi level are averaged over about 0.1 eV, so beside a steep edge they take in its tail.", "The empty d shell of Ca is projected on for the shares, and not for the counts.", "The d shell of Ca is wide enough to take in part of the neighbours' states, so its weight at the Fermi level can be too high.", "These states are calculated without spin–orbit coupling, which would split Au 5d."], "caution": "Some of these results are doubtful; see the notes after them.", "structure": {"cell": {"a": 4.007, "c": 10.033}, "sites": [["Ca", "1a", 0, 0, 0], ["Au", "2h", 0.5, 0.5, 0.1317], ["Au", "4i", 0, 0.5, 0.3348], ["Al", "1b", 0, 0, 0.5]], "relaxed_in": "r²SCAN", "starting_structure": "a calculated one from the Alexandria database"}, "values": {"filled_shells": {"Au 5d": {"electrons_per_atom": 9.7, "centre_eV": -4.7, "lower_mark_eV": -6.4, "upper_mark_eV": -3.0}, "Al 3p": {"electrons_per_atom": 2.4, "centre_eV": -4.35, "lower_mark_eV": -7.4, "upper_mark_eV": -0.4}}, "states_at_the_fermi_level_per_eV_per_atom": 0.4, "mean_states_per_eV_per_atom_in_ranges_from_the_fermi_level": {"−1.5 to 0 eV": 0.26, "−0.3 to 0 eV": 0.43, "0 to 0.3 eV": 0.3, "0 to 1.5 eV": 0.34}, "shares_at_the_fermi_level_percent": {"Au 5d": 19, "Al 3p": 17, "Ca 3d": 11, "the rest": 53}, "states_at_the_fermi_level_per_eV_per_atom_of_its_element": {"Ca 3d": 0.35, "Au 5d": 0.1, "Al 3p": 0.56}}, "ground_state": {"method": "r²SCAN", "program": "our DFT code", "energy_above_hull_meV_per_atom": 63, "magnetic_order": "none"}, "notes_on_the_results": {"notes": ["Within 1.5 eV of the Fermi level the density of states, per eV and atom and averaged over about 0.1 eV, is highest (0.46) at −0.10 eV. Within 1.5 eV of the Fermi level it is lowest (0.18) at −1.15 eV.", "The rest of the states lies in shells that aren't named, such as most elements' outer s, or in no orbital, as between the atoms. At the Fermi level it is so large that the named shells are a poor description. Most metals' empty p shells aren't projected on, so their neighbours' counts and shares take in part of that weight."]}, "run_times": {"this_property": ["Our DFT code, r²SCAN single point with density of states, 2 runs (8 atoms, 324 k-points, 1,792-point k-mesh for the density of states): 10 to 14 s each on 16 vCPUs (AMD EPYC).", "Of these, the runs added for the analysis of the shells (methods run: r²SCAN) used 3.7 vCPU-minutes.", "Of these, the runs added for the analysis of the Fermi level (methods run: r²SCAN) used 2.7 vCPU-minutes.", "A calculation may also rest on runs that weren't added for it."]}}